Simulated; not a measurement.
{"title": "On bare α-MoO₃(010), COCl₂ hands one Cl to one Mo atom, while the rest of it bonds to an O atom", "sort": "barrier of a ligand's transfer to an oxide", "process": "A model of a step in thermal atomic layer etching. Materials and reagents are varied systematically, so this pair needn't be a known or workable etch.", "equation": "O* + COCl₂ → O–COCl* + Cl*", "notation": "A star marks what is bound to the surface. Each gas is the one written molecule, though some would condense or form dimers, as those of Al and Ga do strongly.", "surface": "bare α-MoO₃(010). The reacting atom is one of the top Mo atoms, chosen for its low coordination. It starts with 6 O as neighbours. Only paths that hand the ligand to that atom were searched.", "series": [{"series": "On oxides, COCl₂ hands one Cl to a metal atom, while the rest of it bonds to an O atom", "what_changes": "the surface", "here": "bare α-MoO₃(010)"}, {"series": "On bare α-MoO₃(010), a reagent hands one Cl to one Mo atom, while the rest of it bonds to an O atom", "what_changes": "the reagent", "here": "COCl₂"}, {"series": "On bare α-MoO₃(010), a compound of C hands one Cl to one Mo atom, while the rest of it bonds to an O atom", "what_changes": "the ligands that stay", "here": "COCl₂"}], "method": {"slab": "The slab was cut from the bulk crystal, with one double layer of octahedra, of which the lower Mo and two in three of their O are held. For this record DFT relaxed all but the 27 held atoms of the slab's 72 (Mo₁₈O₅₄), in a periodic cell of 11.04 by 11.71 Å at 90° (1.29 nm²) that is 22.5 Å high.", "dft": "Plane-wave PAW DFT, with a cutoff of 540 eV (around which the plane waves fade out), the Γ point alone, Gaussian smearing of 0.02 eV and a dipole correction. Each gas is one molecule in a box, at the same cutoff. Structures were converged on r²SCAN+rVV10's own forces, to 0.03 eV/Å unless a doubt says otherwise, by our optimiser, in which a learned potential only chooses the next point. Each energy is then a single point with a search for lower electronic states, magnetic ones included. The values in HSE06-D3(BJ), rev-vdW-DF2, RPBE and ωB97M-V are such single points on r²SCAN+rVV10's structures, and not those methods' own minima or saddles. RPBE has no dispersion term, so can put a state that dispersion binds, as it does a large adsorbed molecule, far too high.", "search": "Paths were searched with the potential PET-MAD (PET-MAD-S 1.6, learned from r²SCAN without spin), with D3(BJ) added. From 16 choices of reacting atoms it relaxed 270 poses with the bonds half made, tried to climb from 35 of them to saddles, and drove the bonds from 20 other starts, and found 15 paths, repeats included. The choices were of these sorts: C goes to a terminal O of the same Mo atom; C goes to a bridging O of the same Mo atom; C goes to a terminal O that isn't bonded to that Mo atom; C goes to a bridging O that isn't bonded to that Mo atom. One of the lowest paths was then tried in DFT. Each saddle has a negative curvature in DFT, and was followed down on both sides. A lower path, or another reaction altogether, may exist. Any barrier between the gas and the path's start wasn't searched for in DFT.", "zero_point_terms": "They are harmonic, from the vibrations of 11 atoms at and around the reacting bonds, with all the others held.", "warnings": "The optimiser's points go through the program's interface for dynamics, which can warn of a trajectory's energy whenever the search jumps to an unrelated structure. A real change of electronic state at a given structure shows against its single point, and is then listed as a doubt."}, "known_errors": ["This sort of step hasn't been checked against measurements on surfaces.", "A search with twice the effort and another seed led DFT to a highest saddle or a product over 0.1 eV lower in 8 of 28 repeated cases (by up to 1.19 eV), and to another sort of outcome in 3. On bare oxides alone, it found a lower one in 4 of 7. A finer k-mesh changed 14 cases' energies by 0.003 eV on average (0.4% of their mean size), and by at most 0.01.", "Molecules and crystals passed our check of the changes between like cases, against measured or tabulated enthalpies, which include the vibrations that these energies lack. r²SCAN+rVV10's mean errors, with their shares of the enthalpies' mean size, were 0.17 eV (5%) for 19 sublimations of halides, 0.10 eV (9%) for 13 gaseous dimers and adducts, 0.31 eV (33%) for 9 gas reactions that each exchange two to four F for Cl (half of it from InF₃ alone) and 0.33 eV (35%) for 4 reactions that form gaseous acetylacetonates. In the first two groups its values mostly lie above the enthalpies. On r²SCAN+rVV10's structures the four shares were 4, 8, 50 and 52% in HSE06-D3(BJ); 11, 10, 39 and 46% in rev-vdW-DF2; 43, 42, 41 and 53% in RPBE; 4, 5, 35 and 24% in ωB97M-V.", "Energies are electronic ones, extrapolated to no smearing, with no zero-point, thermal or entropy terms and no spin–orbit coupling. They hold for this slab and coverage, and the slab's size wasn't varied for this case.", "Products in which the halogen has also taken the site of one of the surface's O weren't sought, so the series leave out the few that turned up. "], "doubts": ["The face's indices are those of the setting Pbnm. The slab is one sheet, which is too thin for a step that removes Mo."], "reacting_bonds": {"site_and_mechanism": "C goes to a terminal O of the same Mo atom", "bonds_to_form": ["Cl76–Mo55", "C73–O64"], "bonds_to_break": ["C73–Cl76"], "bonds_free_to_break_or_stay": ["O64–Mo55"]}, "outcome": "One saddle was found on the path.", "values": [{"quantity": "barrier", "definition": "The energy of the saddle less that of the path's start.", "eV": {"r²SCAN+rVV10": 1.71, "HSE06-D3(BJ)": 2.0, "rev-vdW-DF2": 1.66, "RPBE": 2.16, "ωB97M-V": 2.09}, "agreement": "The slab's 4 methods with dispersion span 0.43 eV, or 25% of r²SCAN+rVV10's value.", "zero_point_term_to_add_eV": {"r²SCAN+rVV10": -0.03}}, {"quantity": "saddle's energy from the gas", "definition": "The energy of the saddle less that of the reactants apart. It's negative where the saddle lies below the gas's level.", "eV": {"r²SCAN+rVV10": 1.35, "HSE06-D3(BJ)": 1.69, "rev-vdW-DF2": 1.41, "RPBE": 2.47, "ωB97M-V": 1.72}, "agreement": "The slab's 4 methods with dispersion agree on the sign, and span 0.37 eV, or 27% of r²SCAN+rVV10's value. RPBE, without dispersion, has the same sign as r²SCAN+rVV10.", "zero_point_term_to_add_eV": {"r²SCAN+rVV10": -0.01}}, {"quantity": "reverse barrier", "definition": "The energy of the saddle less that of the path's end.", "eV": {"r²SCAN+rVV10": 1.05, "HSE06-D3(BJ)": 1.17, "rev-vdW-DF2": 0.92, "RPBE": 0.85, "ωB97M-V": 1.23}, "agreement": "The slab's 4 methods with dispersion span 0.31 eV, or 30% of r²SCAN+rVV10's value.", "zero_point_term_to_add_eV": {"r²SCAN+rVV10": -0.05}}, {"quantity": "largest rise", "definition": "Each method's own largest rise from one state to a later one, between the reactants and the products, among the states that it calculated. In r²SCAN+rVV10 it's from the path's start to the saddle.", "eV": {"r²SCAN+rVV10": 1.71, "HSE06-D3(BJ)": 2.0, "rev-vdW-DF2": 1.66, "RPBE": 2.47, "ωB97M-V": 2.09}, "agreement": "The slab's 4 methods with dispersion span 0.43 eV, or 25% of r²SCAN+rVV10's value.", "zero_point_term_to_add_eV": {"r²SCAN+rVV10": -0.03}}, {"quantity": "adsorption energy", "definition": "The energy of the path's start less that of the reactants apart. It's negative where the gas binds, before it reacts. Only places near the reacting sites were searched.", "eV": {"r²SCAN+rVV10": -0.36, "HSE06-D3(BJ)": -0.32, "rev-vdW-DF2": -0.25, "RPBE": 0.31, "ωB97M-V": -0.36}, "agreement": "The slab's 4 methods with dispersion agree on the sign, and span 0.11 eV, or 31% of r²SCAN+rVV10's value. RPBE, without dispersion, has the opposite sign to r²SCAN+rVV10.", "zero_point_term_to_add_eV": {"r²SCAN+rVV10": 0.02}}, {"quantity": "reaction energy", "definition": "The energy of the path's end less that of the reactants apart. It's negative where the step releases energy. The product is the minimum in which this path ends, and may not be the lowest.", "eV": {"r²SCAN+rVV10": 0.29, "HSE06-D3(BJ)": 0.52, "rev-vdW-DF2": 0.49, "RPBE": 1.62, "ωB97M-V": 0.5}, "agreement": "The slab's 4 methods with dispersion agree on the sign, and span 0.23 eV, or 79% of r²SCAN+rVV10's value. RPBE, without dispersion, has the same sign as r²SCAN+rVV10.", "zero_point_term_to_add_eV": {"r²SCAN+rVV10": 0.05}}], "rate_constants": {"about": "log₁₀ of rates in s⁻¹ over one saddle at one site, by harmonic transition-state theory. Each takes its method's energies, and r²SCAN+rVV10's quantum vibrations of the atoms that the zero-point terms cover, with those under 50 cm⁻¹ raised to that. The spread is that of the methods with dispersion. It isn't the whole error, since tunnelling, other paths, anharmonic motion and the other atoms' entropy are left out. None is given where a barrier is too low for the theory, or from a molecule that the method binds by under 3kT. They haven't been checked against measurements, and aren't rates of growth or etching.", "tables": [{"of": "From the gas over the saddle. It's for a free site and an ideal gas at 1 Torr, and holds while adsorbed molecules mostly desorb again. None is given where they would mostly fill the site.", "rates": [{"celsius": 150, "log10_per_second": {"r²SCAN+rVV10": -15.7, "HSE06-D3(BJ)": -19.7, "rev-vdW-DF2": -16.4, "RPBE": -29.0, "ωB97M-V": -20.2}, "spread_in_decades": 4.5}, {"celsius": 250, "log10_per_second": {"r²SCAN+rVV10": -12.5, "HSE06-D3(BJ)": -15.8, "rev-vdW-DF2": -13.1, "RPBE": -23.3, "ωB97M-V": -16.1}, "spread_in_decades": 3.6}, {"celsius": 350, "log10_per_second": {"r²SCAN+rVV10": -10.3, "HSE06-D3(BJ)": -13.0, "rev-vdW-DF2": -10.8, "RPBE": -19.3, "ωB97M-V": -13.3}, "spread_in_decades": 3.0}]}, {"of": "From the path's start over the saddle. The molecule can desorb instead, so this doesn't rank gases by how readily they react.", "rates": [{"celsius": 150, "log10_per_second": {"r²SCAN+rVV10": -8.0, "HSE06-D3(BJ)": -11.6, "rev-vdW-DF2": -7.4, "RPBE": null, "ωB97M-V": -12.6}, "spread_in_decades": 5.2}, {"celsius": 250, "log10_per_second": {"r²SCAN+rVV10": -4.2, "HSE06-D3(BJ)": -7.0, "rev-vdW-DF2": -3.7, "RPBE": null, "ωB97M-V": -7.9}, "spread_in_decades": 4.2}, {"celsius": 350, "log10_per_second": {"r²SCAN+rVV10": -1.6, "HSE06-D3(BJ)": -4.0, "rev-vdW-DF2": -1.2, "RPBE": null, "ωB97M-V": -4.7}, "spread_in_decades": 3.5}]}, {"of": "Backwards from the path's end over the saddle.", "rates": [{"celsius": 150, "log10_per_second": {"r²SCAN+rVV10": 0.7, "HSE06-D3(BJ)": -0.7, "rev-vdW-DF2": 2.4, "RPBE": 3.1, "ωB97M-V": -1.3}, "spread_in_decades": 3.7}, {"celsius": 250, "log10_per_second": {"r²SCAN+rVV10": 3.0, "HSE06-D3(BJ)": 1.9, "rev-vdW-DF2": 4.4, "RPBE": 5.0, "ωB97M-V": 1.4}, "spread_in_decades": 3.0}, {"celsius": 350, "log10_per_second": {"r²SCAN+rVV10": 4.6, "HSE06-D3(BJ)": 3.7, "rev-vdW-DF2": 5.8, "RPBE": 6.3, "ωB97M-V": 3.3}, "spread_in_decades": 2.5}]}]}, "notes": ["A separate search over sites and conformers found no product of this equation alone that lies more than 0.05 eV below this path's.", "HSE06-D3(BJ)'s values are less sure, since the program warned of the surface before the step, the path's start, the saddle and the path's end (dispersion reference change).", "D3's coefficients for Mo switch near these structures, by a step of about 0.15 eV for each such atom, so HSE06-D3(BJ)'s values, and any that build on them, are less sure."], "states": {"about": "All of these are r²SCAN+rVV10's, unless a key names another method. An atom's number is its place in the cell, and a bonded neighbour is any atom within about 1.3 times the sum of the covalent radii, which at a saddle can be a mere contact. Energies count from the surface before the step, with any arriving gas far away. An imaginary wavenumber is from DFT's curvature along a direction that the optimiser's model gave, so its size is a lower limit. Stiff vibrations are the harmonic ones above 1300 cm⁻¹, of the atoms around the reacting bonds alone. A slab's gap and edges are those of the whole thin slab at its k-points, surface states and underside included, so they aren't the material's own. Where a molecule has no bound empty level, its LUMO is a state of its box. The dipole is the whole cell's, and is positive where its positive end is on top.", "in_order": [{"state": "the surface before the step", "is": "a minimum", "lengths_Å": {"O64–Mo55": 1.67}, "bonded_neighbours_Å": {"Mo55": "O64 1.67, O46 1.75, O37 1.93, O43 1.94, O48 2.18, O28 2.40", "O64": "Mo55 1.67"}, "bader_charges_e": {"Mo55": 2.8, "O64": -0.71}, "gap_eV": {"r²SCAN+rVV10": 2.68, "HSE06-D3(BJ)": 3.66}, "band_edges_from_the_vacuum_eV": {"r²SCAN+rVV10": {"highest_filled": -9.24, "lowest_empty": -6.57}, "HSE06-D3(BJ)": {"highest_filled": -9.99, "lowest_empty": -6.33}}, "dipole_e_Å": 0.03}, {"state": "the arriving gas", "is": "a molecule of COCl₂", "lengths_Å": {"C73–Cl76": 1.74}, "stiff_vibrations_per_cm": [1856], "bonded_neighbours_Å": {"C73": "O74 1.18, Cl75 1.74, Cl76 1.74", "Cl76": "C73 1.74"}, "bader_charges_e": {"C73": 1.42, "Cl76": -0.14}, "homo_lumo_gap_eV": {"r²SCAN+rVV10": 5.43, "HSE06-D3(BJ)": 6.68}}, {"state": "the path's start", "is": "a minimum", "energy_eV": -0.36, "lengths_Å": {"Cl76–Mo55": 4.75, "C73–O64": 3.29, "C73–Cl76": 1.73, "O64–Mo55": 1.67}, "stiff_vibrations_per_cm": [1821], "bonded_neighbours_Å": {"Mo55": "O64 1.67, O46 1.75, O37 1.93, O43 1.94, O48 2.19, O28 2.39", "O64": "Mo55 1.67", "C73": "O74 1.18, Cl75 1.73, Cl76 1.73", "Cl76": "C73 1.73"}, "bader_charges_e": {"Mo55": 2.81, "O64": -0.71, "C73": 1.41, "Cl76": -0.12, "sum over the atoms from the gas": 0.01}, "gap_eV": {"r²SCAN+rVV10": 2.0, "HSE06-D3(BJ)": 3.01}, "dipole_e_Å": 0.33}, {"state": "the saddle", "is": "a saddle", "energy_eV": 1.35, "lengths_Å": {"Cl76–Mo55": 2.81, "C73–O64": 1.73, "C73–Cl76": 2.15, "O64–Mo55": 1.76}, "angles_deg": {"C73–Cl76–Mo55": 74, "O64–Mo55–Cl76": 67, "Cl76–C73–O64": 86, "Mo55–O64–C73": 120}, "imaginary_wavenumber_per_cm": 393, "stiff_vibrations_per_cm": [1865], "bonded_neighbours_Å": {"Mo55": "O46 1.72, O64 1.76, O43 1.90, O37 2.02, O48 2.18, O28 2.34, Cl76 2.81", "O64": "C73 1.73, Mo55 1.76", "C73": "O74 1.17, O64 1.73, Cl75 1.71, Cl76 2.15", "Cl76": "C73 2.15, Mo55 2.81"}, "bader_charges_e": {"Mo55": 2.8, "O64": -0.8, "C73": 1.54, "Cl76": -0.39, "sum over the atoms from the gas": -0.06}, "gap_eV": {"r²SCAN+rVV10": 1.8, "HSE06-D3(BJ)": 2.68}, "dipole_e_Å": 0.16}, {"state": "the path's end", "is": "a minimum", "energy_eV": 0.29, "lengths_Å": {"Cl76–Mo55": 2.38, "C73–O64": 1.33, "C73–Cl76": 2.92, "O64–Mo55": 1.96}, "stiff_vibrations_per_cm": [1793], "bonded_neighbours_Å": {"Mo55": "O46 1.70, O43 1.91, O64 1.96, O37 2.08, O48 2.12, O28 2.45, Cl76 2.38", "O64": "C73 1.33, Mo55 1.96", "C73": "O74 1.19, O64 1.33, Cl75 1.74", "Cl76": "Mo55 2.38"}, "bader_charges_e": {"Mo55": 2.76, "O64": -1.1, "C73": 1.89, "Cl76": -0.44, "sum over the atoms from the gas": 0.13}, "gap_eV": {"r²SCAN+rVV10": 1.61, "HSE06-D3(BJ)": 2.61}, "dipole_e_Å": 0.03}]}, "structures": {"about": "Positions in Å of the reacting groups and the atoms that hold them, with the vacuum along +z. The minima and saddles are r²SCAN+rVV10's. The slab is periodic in its plane, so two bonded atoms may be printed a cell apart.", "the path's start": "O28 0.92 0.00 8.19; O37 2.75 0.00 10.07; O43 -0.93 -0.02 10.02; O46 0.90 2.02 10.36; O48 0.92 -1.90 10.29; Mo55 0.91 0.28 10.57; O64 0.85 0.07 12.22; C73 2.75 2.09 13.98; O74 2.75 2.09 12.80; Cl75 4.18 2.09 14.95; Cl76 1.30 2.09 14.94", "the saddle": "O28 0.90 0.01 8.26; O37 2.76 -0.01 9.92; O43 -0.94 -0.05 10.11; O46 1.05 1.97 10.33; O48 0.91 -1.88 10.26; Mo55 0.87 0.27 10.58; O64 1.54 -0.15 12.16; C73 1.44 0.96 13.47; O74 2.22 1.84 13.38; Cl75 1.15 -0.08 14.80; Cl76 -0.51 1.44 12.73", "the path's end": "O28 0.91 0.00 8.23; O37 2.76 -0.01 9.97; O43 -0.94 -0.05 10.02; O46 1.05 1.90 10.24; O48 0.91 -1.82 10.34; Mo55 0.83 0.27 10.66; O64 1.83 -0.23 12.26; C73 2.27 0.54 13.25; O74 2.50 1.71 13.19; Cl75 2.52 -0.42 14.68; Cl76 -0.50 1.03 12.48"}, "run_times": ["search for a molecule's low forms with the learned potential OrbMol-v2 (4 atoms): 11 s on 8 vCPUs (AMD EPYC).", "search for the step's paths with the learned potential PET-MAD and D3(BJ) (76 atoms): 2,492 s on 16 vCPUs (AMD EPYC).", "r²SCAN+rVV10 relaxation, with the learned potential PET-MAD choosing the steps, 10 runs (72 to 76 atoms): 51 to 512 s each on 16 vCPUs (AMD EPYC, Intel Xeon).", "r²SCAN+rVV10 single point, with a search for lower electronic states, 13 runs (72 to 76 atoms): 62 to 236 s each on 16 vCPUs (AMD EPYC, Intel Xeon).", "r²SCAN+rVV10 relaxation of a molecule in the DFT code, with the learned potential PET-MAD choosing the steps (4 atoms): 28 s on 8 vCPUs (Intel Xeon).", "r²SCAN+rVV10 single point of a molecule in the DFT code, with a search for lower electronic states (4 atoms): 31 s on 8 vCPUs (Intel Xeon).", "r²SCAN+rVV10 search for saddles and their ends in the DFT code, with the learned potential PET-MAD choosing the steps (76 atoms): 3,745 s on 16 vCPUs (AMD EPYC).", "search for the lowest product with the learned potential PET-MAD and D3(BJ) (76 atoms): 414 s on 16 vCPUs (AMD EPYC).", "rev-vdW-DF2 single point of a molecule in the DFT code, with a search for lower electronic states (4 atoms): 19 s on 8 vCPUs (AMD EPYC).", "RPBE single point of a molecule in the DFT code, with a search for lower electronic states (4 atoms): 8 s on 8 vCPUs (AMD EPYC).", "HSE06-D3(BJ) single point of a molecule in the DFT code, with a search for lower electronic states (4 atoms): 23 s on 8 vCPUs (AMD EPYC).", "ωB97M-V single point of a molecule in the DFT code, with a search for lower electronic states (4 atoms): 36 s on 8 vCPUs (AMD EPYC).", "rev-vdW-DF2 single point, with a search for lower electronic states (72 atoms): 44 s on 16 vCPUs (AMD EPYC).", "RPBE single point, with a search for lower electronic states (72 atoms): 22 s on 16 vCPUs (AMD EPYC).", "HSE06-D3(BJ) single point, with a search for lower electronic states (72 atoms): 12 s on one H200.", "ωB97M-V single point, with a search for lower electronic states (72 atoms): 26 s on one H200.", "rev-vdW-DF2 single points on 3 structures in the DFT code, with a search for lower electronic states (76 atoms): 164 s on 16 vCPUs (Intel Xeon).", "RPBE single points on 3 structures in the DFT code, with a search for lower electronic states (76 atoms): 73 s on 16 vCPUs (AMD EPYC).", "HSE06-D3(BJ) single points on 3 structures in the DFT code, with a search for lower electronic states (76 atoms): 38 s on one H200.", "ωB97M-V single points on 3 structures in the DFT code, with a search for lower electronic states (76 atoms): 83 s on one H200.", "r²SCAN+rVV10 force constants by finite differences in the DFT code, 4 runs (72 to 76 atoms): 241 to 1,260 s each on 16 vCPUs (AMD EPYC, Intel Xeon).", "r²SCAN+rVV10 force constants by finite differences in the DFT code (4 atoms): 76 s on 8 vCPUs (AMD EPYC)."]}